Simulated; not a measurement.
{"formula": "Cs2Ag2PaTe4", "space_group": "C2/m", "property": "a calculation that gave no result", "of": {"calculation": "harmonic phonons", "settings": {"functional": "r2SCAN", "listed": true}}, "method": {"name": "harmonic phonons, for the crystal as relaxed in r²SCAN+rVV10", "program": "dft"}, "notes": ["The remaining notes are on the crystal's structure and ground state.", "Few compounds of Pa have been made, so a missing competing phase is likelier than usual.", "A partly filled 5f shell has several states in r²SCAN, and a calculation can end in one that is up to 0.1 eV per atom above the lowest, with another gap and another ranking of the magnetic orders.", "With moments on an open 5f shell, the gap in r²SCAN+rVV10 was typically one to two thirds of HSE06's in our tests, both without spin–orbit coupling, which may narrow them.", "With spin–orbit coupling a gap in r²SCAN+rVV10 is usually too narrow, so it needn't be nearer the real one than the gap without.", "r²SCAN+rVV10 can choose the wrong magnetic order, or give one to a crystal that really has none."], "caution": "The crystal's structure or ground state is in some doubt; see the notes after the results.", "structure": {"cell": {"a": 16.547, "b": 4.557, "c": 8.921, "beta": 108.77}, "sites": [["Cs", "4i", 0.1352, 0, 0.5688], ["Ag", "4i", 0.3163, 0, 0.0139], ["Pa", "2a", 0, 0, 0], ["Te", "4i", 0.1933, 0, 0.1827], ["Te", "4i", 0.4849, 0, 0.2297]], "relaxed_in": "r²SCAN+rVV10", "starting_structure": "a calculated one from the Alexandria database"}, "ground_state": {"method": "r²SCAN+rVV10", "program": "dft", "energy_above_hull_meV_per_atom": 0, "magnetic_order": "antiferromagnetic"}, "notes_on_the_results": {"notes": ["It was stopped before it finished.", "The remaining notes are on the crystal's structure and ground state.", "The ground state's moments on protactinium are the spins alone, without the orbital moments that spin–orbit coupling brings. The real moments on protactinium, and their order, may be quite different, or they may vanish.", "The ground state's band edges weren't searched for again with spin–orbit coupling, so its gap with that may be too wide."]}, "run_times": {"this_calculation": ["r²SCAN+rVV10 single point, with its SCF unconverged, 80 runs (spin-polarised): from 14 min (18 atoms, 96 k-points) to 3.8 h (36 atoms, 48 k-points) on 16 vCPUs, summing to 140 h.", "r²SCAN+rVV10 single point, 36 runs (spin-polarised): from 19 min (18 atoms, 96 k-points) to 2.2 h (36 atoms, 48 k-points) on 32 vCPUs, summing to 36 h.", "PBEsol+U single point (18 atoms, 3×3×3 k-mesh, spin-polarised): 5.2 min on 16 vCPUs (Intel Xeon).", "PBEsol+U search for the lowest filling of the orbitals (18 atoms, 4 k-points, spin-polarised, light settings): 4.8 min on 4 vCPUs (Intel Xeon).", "Together these used 3394 vCPU-hours."]}}